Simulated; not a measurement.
{"formula": "Be2Ge2AsP3", "space_group": "C2", "property": "point defect", "of": {"defect": "C on P's site", "site": ["P", "2b", 0, 0.7838, 0.5]}, "method": {"name": "DD-RSH-CAM supercell at one k-point, with the atoms held where r²SCAN left them after a search in PBEsol, and corrected for its size", "program": "VASP 6.6.1, with our DFT code for the band gap and the permittivities, and pydefect 0.10.1 for the correction", "known_error": "Four deep acceptors' levels were 0.4 to 1.2 eV deeper than measured."}, "notes": ["Only the nearest neighbours are listed, so longer bonds may be left out.", "A shallow level's depth isn't the hybrid's own, since the model takes its mass and permittivity from the study in r²SCAN."], "caution": "Some of these results are doubtful; see the notes after them.", "values": {"host_band_gap_eV": 1.52, "stable_charges": [0, -1], "transition_levels": [{"charges": "0/-1", "above_valence_band_eV": 0.04, "below_conduction_band_eV": 1.49, "kind": "shallow acceptor"}]}, "structure": {"cell": {"a": 11.739, "b": 5.235, "c": 5.241, "beta": 116.47}, "sites": [["Be", "4c", 0.1283, 0, 0.87], ["Ge", "4c", 0.1265, 0.513, 0.3815], ["As", "2a", 0, 0.2265, 0], ["P", "2b", 0, 0.7838, 0.5], ["P", "4c", 0.2499, 0.2571, 0.7739]], "relaxed_in": "r²SCAN", "starting_structure": "a calculated one from the Open Quantum Materials Database"}, "ground_state": {"method": "r²SCAN", "program": "our DFT code", "energy_above_hull_meV_per_atom": 4, "magnetic_order": "none"}, "notes_on_the_results": {"notes": ["Charges from +1 to −1 were calculated, in a supercell of 48 atoms whose images lie 9.8 Å apart. There, at one mean-value k-point, away from Γ, VASP relaxed ten defect structures with PBEsol, and then, with r²SCAN, the best at each charge that the defect held. A relaxation stops, often at its first step in the second functional, once it is predicted to gain under 4 meV more in the first or 8 meV in the second, and that gain is counted. One that runs out of steps may have up to 50 meV left. The size correction (after Kumagai and Oba) uses a static permittivity of 11.0 to 11.3 by axis. Of two sites it is on the one that is lowest at a charge of −1, by 0.11 eV in PBEsol. Its other charges were started only there, and on another site its levels may differ.", "VASP then ran DD-RSH-CAM on two of the defect's structures and on the perfect cell, with the atoms held. Those are the states that were stable in r²SCAN or might become so, and the hybrid hasn't tested any other charge. The valence-band top is the perfect cell's highest level, moved by r²SCAN's step from its k-point to the true top, and the gap of 1.5 eV is DD-RSH-CAM's by our DFT code. DD-RSH-CAM's share of exact exchange falls from 100% at short range to 10% at long range, which is the inverse of the crystal's electronic permittivity, and is half way between at 0.4 Å.", "As the Fermi level rises through the gap, the defect's charge goes from 0 to −1. (0/−1) is shallow: no deeper state of its hole was found, and a hydrogen-like model with a calculated band mass of 0.32 free-electron masses binds it by roughly 0.036 eV. No positive state was found to be stable in the gap.", "Counting from the valence-band top, the study from r²SCAN's energies, in HSE06's gap of 1.5 eV, has (0/−1) shallow, about 0.036 eV from the valence-band top by a hydrogen-like model.", "At a charge of −1, it has 2 Be at 1.85 Å and 2 Ge at 1.98 Å, where P had 2 Be at 2.17 Å and 2 Ge at 2.33 Å.", "In DD-RSH-CAM some of the charge is in a band at a charge of 0, so that state is left out.", "These further numbers aren't settled. A state at a charge of 0 isn't counted, since some of the charge is in a band. If it is counted, then by DD-RSH-CAM's own states, at 0 and −1, (0/−1) lies 0.27 eV above the valence-band top. The energy of so spread a hole depends on the cell. At its one k-point, the perfect crystal's highest filled level lies 0.19 eV below the valence-band top, and the hole gains up to 0.20 eV by exchange with itself.", "The remaining notes are on the crystal's structure and ground state.", "At its size, the gap in r²SCAN is typically 20 to 40% too narrow, by our tests, and can be under half the real one."]}, "run_times": {"this_property": ["Our DFT code, r²SCAN DFPT permittivity and Born charges with their ground state (8 atoms, 147 k-points, 9×9×9 k-mesh for the density and further k-points of its own for the field's response): 2.5 min on 4 vCPUs (AMD EPYC 9R45).", "Our DFT code, RPA@r²SCAN dielectric matrix at one q-point with its ground state (8 atoms, 6 k-points, 1,294 empty bands, 150 eV screening cutoff): 21 s on 16 vCPUs (AMD EPYC).", "Our DFT code, DD-RSH-CAM single point (8 atoms, 5×5×5 k-mesh): 56 s on 16 vCPUs (AMD EPYC).", "Our DFT code, DD-RSH-CAM's screened stand-in single point with band energies (8 atoms, 5×5×5 k-mesh, bands at 3 k-points): 93 s on 16 vCPUs (AMD EPYC).", "Our DFT code, r²SCAN single point, 2 runs (8 atoms): 6 s (72 k-points) and 11 s (245 k-points) on 4 vCPUs (AMD EPYC).", "Our DFT code, HSE06 single point with band energies (8 atoms, 5×5×5 k-mesh, bands at 3 k-points): 60 s on 16 vCPUs (AMD EPYC).", "Our DFT code, r²SCAN single point with band energies (8 atoms, 128 k-points, bands at 4 k-points): 6 s on 4 vCPUs (AMD EPYC 9R45).", "Our DFT code, r²SCAN DFPT Γ-point phonons, permittivity and Born charges with their ground state (8 atoms, 147 k-points, 9×9×9 k-mesh for the density and further k-points of its own for the field's response): 51 s on 16 vCPUs (AMD EPYC).", "pydefect, finite-size charge corrections, 10 runs: 2 to 3 s each on 4 vCPUs, summing to 25 s.", "Its runs, timed or not, include those on the perfect crystal, and the semilocal search for the defect's structures."]}}